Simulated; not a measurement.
{"formula": "Cu3Ni3Te8", "space_group": "R-3m", "property": "orbital make-up of the electronic states", "method": {"name": "r²SCAN, with Löwdin's projections of the states", "program": "our DFT code", "known_error": "In our tests on 61 crystals, our DFT code and VASP agreed within 0.05 eV on a centre and 1 point on a share nine times in ten, but another choice of orbitals often changes a share by 10 to 60% of itself, and typically moves a centre by 0.1 eV, or by 0.3 for an early metal's d and 0.7 for a metal's p."}, "notes": ["Our DFT code projects the states on free atoms' orbitals, made orthogonal by Löwdin's method, and our own script averages over energy, so counts and shares are approximate.", "A shell's centre is the mean energy of the middle 80% of its filled states, over all its element's atoms, and its marks are the means around their 10% and 90% points. Its count includes its share of the bonds, so a formally empty shell has one too.", "Energies are from the Fermi level, and states are counted down to −12 eV, or −17 for Te 5s and Te 5p. A shell may have gaps between its marks, so its centre is a mean and needn't be a level. Weight in a distant band can pull a mark far out, and the centre too.", "Densities of states are of both spins, and are converged to about 5%, except beside narrow peaks and in dips. Those at the Fermi level are averaged over about 0.1 eV, so beside a steep edge they take in its tail.", "The rest of the states lies in shells that aren't named, such as most elements' outer s, or in no orbital, as between the atoms. Most metals' empty p shells aren't projected on, so their neighbours' counts and shares take in part of that weight.", "These states are calculated without spin–orbit coupling, which would split Te 5p."], "caution": "The crystal's structure or ground state is in some doubt; see the notes after the results.", "structure": {"cell": {"a": 7.681, "c": 18.863}, "sites": [["Cu", "3a", 0, 0, 0], ["Cu", "6c", 0, 0, 0.3758], ["Ni", "9d", 0.5, 0, 0.5], ["Te", "6c", 0, 0, 0.2398], ["Te", "18h", 0.1549, 0.8451, 0.0893]], "relaxed_in": "r²SCAN", "starting_structure": "a calculated one from the Alexandria database"}, "values": {"filled_shells": {"Cu 3d": {"electrons_per_atom": 9.7, "centre_eV": -3.21, "lower_mark_eV": -4.3, "upper_mark_eV": -2.1}, "Ni 3d": {"electrons_per_atom": 8.8, "centre_eV": -2.57, "lower_mark_eV": -4.0, "upper_mark_eV": -1.5}, "Te 5s": {"electrons_per_atom": 1.9, "centre_eV": -11.79, "lower_mark_eV": -13.0, "upper_mark_eV": -7.9}, "Te 5p": {"electrons_per_atom": 4.4, "centre_eV": -3.5, "lower_mark_eV": -5.8, "upper_mark_eV": -0.8}}, "states_at_the_fermi_level_per_eV_per_atom": 0.62, "mean_states_per_eV_per_atom_in_ranges_from_the_fermi_level": {"−1.5 to 0 eV": 0.48, "−0.3 to 0 eV": 0.54, "0 to 0.3 eV": 0.68, "0 to 1.5 eV": 0.59}, "shares_at_the_fermi_level_percent": {"Te 5p": 61, "Ni 3d": 23, "Cu 3d": 8, "Te 5s": 3, "the rest": 5}, "states_at_the_fermi_level_per_eV_per_atom_of_its_element": {"Cu 3d": 0.24, "Ni 3d": 0.66, "Te 5s": 0.03, "Te 5p": 0.66}}, "ground_state": {"method": "r²SCAN", "program": "our DFT code", "energy_above_hull_meV_per_atom": 41, "magnetic_order": "ferromagnetic", "kind_of_order_is_decided_in_this_method": false}, "notes_on_the_results": {"notes": ["Within 1.5 eV of the Fermi level the density of states, per eV and atom and averaged over about 0.1 eV, is highest (0.69) at +0.40 eV. It stays above half of that from −0.97 to +1.43 eV. Within 1.5 eV of the Fermi level it is lowest (0.29) at −1.05 eV.", "The remaining notes are on the crystal's structure and ground state.", "The magnetic order is undecided, since the lowest states are too close to rank with confidence. DFT often gives a metal weak moments that the real one lacks, so this one's may not be real."]}, "run_times": {"this_property": ["Our DFT code, r²SCAN single point with density of states, 2 runs (14 atoms, 6×6×6 k-mesh, 11×11×11 k-mesh for the density of states, spin-polarised): 2.7 to 7.0 min each on 16 vCPUs (Intel Xeon).", "Our DFT code, r²SCAN single point with density of states (14 atoms, 9×9×9 k-mesh, 11×11×11 k-mesh for the density of states, spin-polarised): 8.7 min on 32 vCPUs (Intel Xeon).", "Our DFT code, r²SCAN single point with density of states, with its SCF unconverged (14 atoms, 9×9×9 k-mesh, 11×11×11 k-mesh for the density of states, spin-polarised): 5.2 min on 16 vCPUs (AMD EPYC).", "Together these used 8.6 vCPU-hours."]}}